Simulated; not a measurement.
{"formula": "BaSr4Au2", "space_group": "P2_1/m", "property": "electric field gradients and quadrupole couplings", "method": {"name": "r²SCAN", "program": "dft", "known_error": "In our tests on 74 crystals, 83 quadrupole couplings of various elements lay typically 10% from the measured ones, and within 25% four times in five, though small ones can be far off."}, "notes": ["The gradients are for atoms at rest. Vzz is the tensor's principal value of largest size. A coupling is the size of eQVzz/h, for the isotope's tabulated quadrupole moment Q (Stone, IAEA, INDC(NDS)-0833, 2021). A site's number counts its element's sites in the structure's order. The gradients are calculated with harder PAW data than usual, which can change the gradients at elements other than Au by about a tenth.", "Spin–orbit coupling is left out, which can move the gradients at and beside Au. In our tests it moved some heavy elements' by next to nothing, and Bi's in Bi₂Se₃ by over half."], "caution": "Some of these results are doubtful; see the notes after them.", "structure": {"cell": {"a": 8.421, "b": 7.502, "c": 10.255, "beta": 116.79}, "sites": [["Ba", "2e", 0.026, 0.25, 0.3074], ["Sr", "2e", 0.2778, 0.25, 0.7488], ["Sr", "2e", 0.6578, 0.25, 0.4937], ["Sr", "4f", 0.2719, 0.0003, 0.0795], ["Au", "2e", 0.6, 0.25, 0.119], ["Au", "2e", 0.9698, 0.25, 0.8334]], "relaxed_in": "r²SCAN", "starting_structure": "a calculated one from the Alexandria database"}, "values": {"sites": {"Ba": {"Vzz_1e21_V_per_m2": 4.82, "asymmetry": 0.25, "isotope": "137Ba", "quadrupole_coupling_size_MHz": 27.5, "highest_NQR_line_MHz": 13.9}, "Sr1": {"Vzz_1e21_V_per_m2": -2.09, "asymmetry": 0.77, "isotope": "87Sr", "quadrupole_coupling_size_MHz": 15.4, "highest_NQR_line_MHz": 2.44}, "Sr2": {"Vzz_1e21_V_per_m2": -5.22, "asymmetry": 0.18, "isotope": "87Sr", "quadrupole_coupling_size_MHz": 38.5, "highest_NQR_line_MHz": 6.4}, "Sr3": {"Vzz_1e21_V_per_m2": -3.81, "asymmetry": 0.36, "isotope": "87Sr", "quadrupole_coupling_size_MHz": 28.1, "highest_NQR_line_MHz": 4.64}}}, "ground_state": {"method": "r²SCAN", "program": "dft", "energy_above_hull_meV_per_atom": 64, "magnetic_order": "none", "kind_of_order_is_decided_in_this_method": false}, "notes_on_the_results": {"notes": ["By Löwdin's projections, Au1's d orbitals hold 9.69 electrons, and dxy + dx²−y² − (dxz + dyz)/2 − dz² is +0.03, with z along the axis of Vzz; Au2's d orbitals hold 9.68 electrons, and dxy + dx²−y² − (dxz + dyz)/2 − dz² is +0.02, with z along the axis of Vzz. These counts move charge from anions to cations, so they compare only between sites with like neighbours, and to about 0.03 electron. A positive imbalance makes Vzz more positive, but uneven p orbitals, which aren't counted, often outweigh it.", "At Ba, Sr1, Sr2 and Sr3, a coarser mesh of k-points may change the gradient by up to a quarter, or by 0.04 × 10²¹ V/m² where it is small.", "The remaining notes are on the crystal's structure and ground state.", "A rougher run with a net moment of 2 μB held in the primitive cell lay 6.5 meV per atom lower, so a state with moments probably lies lower."]}, "run_times": {"this_property": ["r²SCAN single point with electric field gradients, 2 runs (14 atoms, 800 eV cutoff): 37 s (160 k-points) and 2.0 min (350 k-points) on 16 vCPUs.", "r²SCAN single point (14 atoms, 160 k-points): 34 s on 16 vCPUs (Intel Xeon).", "Together these used 51 vCPU-minutes."]}}